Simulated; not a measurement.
{"formula": "CsCeCdSe3", "space_group": "Cmcm", "property": "relaxed structure and ground state", "method": {"name": "AM05", "program": "VASP 6.6.1", "in_general": "The crystal is relaxed with density functional theory in VASP, a plane-wave PAW code, using AM05, a GGA functional, with spin. DFT starts from a learned potential's guess (PET-MAD or PET-OMat) where that lies near the starting structure, and from the starting structure too where the guess goes far. A few collinear magnetic orders are tried wherever a moment survives, and the relaxation keeps the starting symmetry unless such an order lowers it. All this is at 0 K, for perfectly ordered crystals, without zero-point energy, spin–orbit coupling, a Hubbard U or long-range dispersion forces. VASP gives the energies, forces and stresses, and our own optimiser moves the atoms and the cell, with the stress corrected for the finite cutoff.", "caveats": ["The ground state's runs didn't search the filling of the open d or f shell, so a state of lower energy, perhaps with a gap, may have been missed."]}, "notes": ["Ce's 4f electrons are in the valence. Functionals often place such levels poorly, and we haven't tested AM05 on them."], "caution": "Some of these results are doubtful; see the notes after them.", "values": {"volume_Å3_per_atom": 33.29, "density_g_per_cm3": 5.17, "formation_energy_eV_per_atom": -1.278, "band_gap_eV": 0.0, "magnetic_order": "ferromagnetic", "net_spin_moment_μB_per_formula_unit": 1.0, "largest_atomic_spin_moment_μB": 0.96}, "structure": {"cell": {"a": 4.379, "b": 16.125, "c": 11.315}, "sites": [["Cs", "4c", 0, 0.2538, 0.25], ["Ce", "4a", 0, 0, 0], ["Cd", "4c", 0, 0.5336, 0.25], ["Se", "4c", 0, 0.9368, 0.25], ["Se", "8f", 0, 0.3819, 0.5542]], "relaxed_in": "AM05", "starting_structure": "a measured one from the Crystallography Open Database", "before_relaxation": {"space_group": "Cmcm", "cell": {"a": 4.388, "b": 15.758, "c": 11.424}, "sites": [["Cs", "4c", 0, 0.2578, 0.25], ["Ce", "4a", 0, 0, 0], ["Cd", "4c", 0, 0.5401, 0.25], ["Se", "4c", 0, 0.9396, 0.25], ["Se", "8f", 0, 0.3764, 0.5535]]}}, "measured": ["Measured at 153 K: a = 4.388 Å, b = 15.758 Å and c = 11.424 Å (Mitchell et al., Inorganic Chemistry, 2003; COD 4313789). The relaxed volume is 1.1% larger. In the measured cell, the relaxed fractional coordinates put every atom within 0.11 Å of its measured place."], "notes_on_the_results": {"notes": ["Relaxed CsCeCdSe₃: space group Cmcm, 12 atoms in the primitive cell, 33.29 Å³ per atom, 5.17 g/cm³", "Neighbours: Cs has 8 Se (2 at 3.67, 4 at 3.81 and 2 at 4.01 Å). Ce has 6 Se (4 at 2.97 and 2 at 3.01 Å) [CeSe₆ octahedron, angles 85 to 95°]. Cd has 4 Se (2 at 2.60 and 2 at 2.69 Å) [CdSe₄ tetrahedron, angles 108 to 117°]. Se1 has 2 Cd at 2.69 Å (109° apart), 2 Ce at 3.01 Å and 2 Cs at 3.67 Å. Se2 has 1 Cd at 2.60 Å, 2 Ce at 2.97 Å and 3 Cs (2 at 3.81 and 1 at 4.01 Å). The shortest Ce–Cd distance is 3.62 Å.", "Formation energy: −1.278 eV per atom, from bcc Cs (space group Im-3m), fcc Ce (space group Fm-3m), hcp Cd (space group P6_3/mmc) and trigonal Se (space group P3_121).", "Magnetism: undecided, since the lowest states are too close to rank with confidence. One has opposed spins and no net moment, and the results here are for another, which is ferromagnetic, with a net moment of 1.00 μB per formula unit (μ₀M = 0.058 T). The pairs that Se bridges at over 140° are Ce–Se–Ce at 5.66 Å (140°). The moments within atomic spheres, whose radii are about 0.4 of each atom's shortest bond and so grow with it, are Ce 0.96 μB.", "This is the lowest state found from 11 collinear starts. On the structure relaxed from parallel spins, rougher runs with fewer k-points give the states these energies in meV per Ce, by the share of Ce–Ce pairs that are opposed: parallel, 0; none at 4.38 Å, none at 5.66 Å and all at 8.35 Å, +0.2; none at 4.38 Å, half at 5.66 Å and none at 8.35 Å, +3.8; none at 4.38 Å, half at 5.66 Å and all at 8.35 Å, +3.9; none at 4.38 Å, all at 5.66 Å and all at 8.35 Å, +8.0. With the full k-points, and relaxed only where that promised a gain, the best other state lies 0.2 meV per Ce higher. The list leaves out further states, from +8.0 up.", "Band gap (AM05): none, or under 0.05 eV, as the valence and conduction bands touch or nearly do. They are at most 0.01 eV apart, and the search goes no further. The density of states at the Fermi level, averaged over about 0.1 eV, is 1.67 per eV per atom. Its spin polarisation is 100%, in favour of the majority spin. It is a half-metal: the minority spin has a gap of 2.20 eV, with the Fermi level 2.08 eV above the gap's lower edge."]}, "run_times": {"this_calculation": ["VASP, AM05 single point, 9 runs (12 atoms): from 2.2 min (81 k-points, light settings) to 7.1 min (160 k-points, spin-polarised) on 16 vCPUs, summing to 35 min.", "VASP, AM05 single point, 10 runs (spin-polarised): from 5.1 min (24 atoms, 40 k-points, light settings) to 1.8 h (48 atoms, 36 k-points, light settings) on 32 vCPUs, summing to 3.2 h.", "The learned potential PET-OMat, finite-difference Hessian to precondition DFT's relaxation (12 atoms): 9 s on 4 vCPUs (Intel Xeon).", "VASP, AM05 relaxation (12 atoms, 81 k-points, spin-polarised, 3 steps): 14 min on 16 vCPUs (AMD EPYC).", "VASP, AM05 single point with band energies (12 atoms, 160 k-points, bands at 88 k-points, spin-polarised): 15 min on 16 vCPUs (AMD EPYC).", "Together these used 120 vCPU-hours."]}}